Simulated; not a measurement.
{"formula": "K2PuF6", "space_group": "Immm", "property": "effective masses", "method": {"name": "r²SCAN without spin–orbit coupling or phonons, as the bare bands' conductivity masses, averaged over each edge's carriers at 300 K", "program": "The DFT code and BoltzTraP2 26.3.1"}, "notes": ["A carrier's mass is the harmonic mean over directions.", "The distance to the next band is the least at one k-point, among the states within 0.1 eV of the edge.", "A density-of-states mass is that of one band with both spins which would hold as many carriers.", "The moments are held in their order, which a real crystal may have lost at 300 K. Another order, even of nearly the same energy, can halve or double a heavy mass.", "Values are capped at 50 mₑ. A heavier mass is only rough, and the interpolation's noise can make it far too light.", "In reality an actinide's 5f bands are much changed by spin–orbit coupling and by correlation, which are left out, so the figures for any edge that is made of them are only a rough guide.", "Coordinates of k are in the reciprocal axes of the conventional cell.", "The remaining notes are on the crystal's structure and ground state.", "A partly filled 5f shell has several states in r²SCAN, and a calculation can end in one that is up to 0.1 eV per atom above the lowest, with another gap and another ranking of the magnetic orders.", "r²SCAN puts the filled 5f levels of plutonium too high and the empty ones too low, so the real gap may be much wider than r²SCAN's, as it was by 1.5 to 2 eV in our tests of three dioxides.", "r²SCAN can choose the wrong magnetic order, or give one to a crystal that really has none."], "caution": "Some of these results are doubtful; see the notes after them.", "structure": {"cell": {"a": 4.043, "b": 6.151, "c": 12.175}, "sites": [["K", "4i", 0, 0, 0.3326], ["Pu", "2a", 0, 0, 0], ["F", "4h", 0, 0.3014, 0.5], ["F", "8l", 0, 0.2255, 0.14]], "relaxed_in": "r²SCAN", "starting_structure": "a calculated one, made by putting other elements into a structure from the Materials Project or the Crystallography Open Database and relaxing it with the learned potential PET-OMat"}, "values": {"electron_mass_mₑ": 15, "electron_masses_by_direction_mₑ": {"along a": 5.2, "along b": "over 50", "along c": "over 50"}, "electron_density_of_states_mass_mₑ": 13, "effective_density_of_conduction_states_at_300_K_per_cm3": 1.2e+21, "conduction_bottom_at": "zone-boundary point k = (0.5, 0, 0.5)", "distance_to_the_next_conduction_band_of_its_spin_eV": 0.33, "distance_to_the_conduction_bottom_of_the_other_spin_eV": 0.92, "hole_mass_mₑ": 24, "hole_masses_by_direction_mₑ": {"along b": 12, "along a": 26, "along c": "over 50"}, "hole_density_of_states_mass_mₑ": 11, "effective_density_of_valence_states_at_300_K_per_cm3": 9e+20, "valence_top_at": "Γ", "distance_to_the_next_valence_band_of_its_spin_eV": 0.29, "distance_to_the_valence_top_of_the_other_spin_eV": 2.04}, "ground_state": {"method": "r²SCAN", "program": "dft", "energy_above_hull_meV_per_atom": 0, "magnetic_order": "ferromagnetic", "kind_of_order_is_decided_in_this_method": false}, "notes_on_the_results": {"notes": ["Electrons, whose edge lies at the zone-boundary point k = (0.5, 0, 0.5): 5.16 mₑ along a, 720 along b and 95000 along c, with a harmonic mean of 15.4. Their density-of-states mass, that of one band with both spins which would hold as many carriers as all their valleys do, is 13.1 mₑ. At the edge's own wavevector, the next band of its spin lies 0.44 eV higher. Among the states within 0.1 eV of the edge, that vertical distance falls to about 0.33 eV. The other spin's edge lies about 0.92 eV higher.", "Holes, whose edge lies at Γ: 11.7 mₑ along b, 25.5 along a and 9900 along c, with a harmonic mean of 24.0. Their density-of-states mass, that of one band with both spins which would hold as many carriers as all their valleys do, is 10.8 mₑ. At the edge's own wavevector, the next band of its spin lies 0.52 eV lower. Among the states within 0.1 eV of the edge, that vertical distance falls to about 0.29 eV. The other spin's edge lies about 2.04 eV lower.", "The gap of these bands, 1.42 eV, is well under HSE06's, 3.64, so their edges may be other states than the real ones, or have other shapes.", "The remaining notes are on the crystal's structure and ground state.", "The ground state's moments on plutonium are the spins alone, without the orbital moments that spin–orbit coupling brings. The real moments on plutonium, and their order, may be quite different, or they may vanish.", "The magnetic order is undecided, since the lowest states are too close to rank with confidence."], "on_the_method": {"known_error": "We have no test on magnets or on bands as narrow as its electrons' and holes', whose masses depend strongly on the functional, and whose real carriers often hop as small polarons."}}, "run_times": {"this_property": ["r²SCAN single point with band energies, 4 runs (9 atoms, 240 k-points, spin-polarised): from 15 s (bands at 68 k-points) to 27 s (bands at 320 k-points) on 16 vCPUs (AMD EPYC), summing to 84 s.", "BoltzTraP2, band interpolation and Boltzmann transport (9 atoms, 4 bands, 93 irreducible k-points): 4 s on 4 vCPUs (AMD EPYC).", "Together these used 23 vCPU-minutes."]}}